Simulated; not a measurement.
{"formula": "Pd6CuGa5", "space_group": "P2/m", "property": "orbital make-up of the electronic states", "method": {"name": "r²SCAN, with Löwdin's projections of the states", "program": "our DFT code", "known_error": "In our tests on 61 crystals, our DFT code and VASP agreed within 0.05 eV on a centre and 1 point on a share nine times in ten, but another choice of orbitals often changes a share by 10 to 60% of itself, and typically moves a centre by 0.1 eV, or by 0.3 for an early metal's d and 0.7 for a metal's p."}, "notes": ["Our DFT code projects the states on free atoms' orbitals, made orthogonal by Löwdin's method, and our own script averages over energy, so counts and shares are approximate.", "A shell's centre is the mean energy of the middle 80% of its filled states, over all its element's atoms, and its marks are the means around their 10% and 90% points. Its count includes its share of the bonds, so a formally empty shell has one too.", "Energies are from the Fermi level, and states are counted down to −12 eV, or −17 for Ga 4s and Ga 4p. A shell may have gaps between its marks, so its centre is a mean and needn't be a level. Weight in a distant band can pull a mark far out, and the centre too.", "Densities of states are of both spins, and are converged to about 5%, except beside narrow peaks and in dips. Those at the Fermi level are averaged over about 0.1 eV, so beside a steep edge they take in its tail.", "The rest of the states lies in shells that aren't named, such as most elements' outer s, or in no orbital, as between the atoms. Most metals' empty p shells aren't projected on, so their neighbours' counts and shares take in part of that weight."], "values": {"filled_shells": {"Pd 4d": {"electrons_per_atom": 9.3, "centre_eV": -3.68, "lower_mark_eV": -5.6, "upper_mark_eV": -1.9}, "Cu 3d": {"electrons_per_atom": 9.8, "centre_eV": -2.53, "lower_mark_eV": -4.2, "upper_mark_eV": -1.7}, "Ga 4s": {"electrons_per_atom": 1.0, "centre_eV": -7.69, "lower_mark_eV": -9.9, "upper_mark_eV": -2.6}, "Ga 4p": {"electrons_per_atom": 2.2, "centre_eV": -4.26, "lower_mark_eV": -8.2, "upper_mark_eV": -0.6}}, "states_at_the_fermi_level_per_eV_per_atom": 0.35, "mean_states_per_eV_per_atom_in_ranges_from_the_fermi_level": {"−1.5 to 0 eV": 0.37, "−0.3 to 0 eV": 0.38, "0 to 0.3 eV": 0.36, "0 to 1.5 eV": 0.29}, "shares_at_the_fermi_level_percent": {"Ga 4p": 39, "Pd 4d": 36, "Ga 4s": 11, "Cu 3d": 3, "the rest": 11}, "states_at_the_fermi_level_per_eV_per_atom_of_its_element": {"Pd 4d": 0.26, "Cu 3d": 0.12, "Ga 4s": 0.093, "Ga 4p": 0.33}}, "structure": {"cell": {"a": 4.294, "b": 6.146, "c": 6.809, "beta": 107.99}, "sites": [["Pd", "2i", 0, 0.2617, 0], ["Pd", "4o", 0.3286, 0.248, 0.6595], ["Cu", "1d", 0.5, 0, 0], ["Ga", "1e", 0.5, 0.5, 0], ["Ga", "2m", 0.1587, 0, 0.3145], ["Ga", "2n", 0.1688, 0.5, 0.3354]], "relaxed_in": "r²SCAN", "starting_structure": "a calculated one from the Alexandria database"}, "ground_state": {"method": "r²SCAN", "program": "our DFT code", "energy_above_hull_meV_per_atom": 68, "magnetic_order": "none"}, "notes_on_the_results": {"notes": ["Within 1.5 eV of the Fermi level the density of states, per eV and atom and averaged over about 0.1 eV, is highest (0.54) at −0.70 eV. It stays above half of that from −1.03 to +0.78 eV. Within 1.5 eV of the Fermi level it is lowest (0.22) at −1.25 eV.", "The remaining notes are on the crystal's structure and ground state.", "The crystal's structure is within 0.1 Å of space group Cmmm."]}, "run_times": {"this_property": ["Our DFT code, r²SCAN single point with density of states (12 atoms, 324 k-points, 1,760-point k-mesh for the density of states): 41 s on 16 vCPUs (AMD EPYC)."]}}